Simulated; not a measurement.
{"film": "amorphous Hf₂Si₂O₅N₂", "guest": "Al", "charge": "+3", "method": "Plane-wave PAW DFT in our DFT code, at Γ, in fixed periodic cells with one added atom of the guest. Many starts were proposed by a learned potential, and r²SCAN found every structure here, with a cutoff of 330 eV, coarse grids and a held total spin. Energies are single points at those structures, with a free spin and the program's search for lower electronic states, in r²SCAN, r²SCAN+rVV10 and PBEsol at 570 eV, and in HSE06 and DD-PBE0 at 510 eV. (The cutoffs are smooth, and the program's warnings quote their upper ends, 10% higher.) Another method may prefer another site, spin or path than r²SCAN's. DD-PBE0 is PBE0 with 1/ε∞ of exact exchange, here 0.27. A full shell with a wide gap was tested for a magnetic state only in r²SCAN. There is no spin–orbit coupling, and no thermal or zero-point term. A cell's highest filled and lowest empty Kohn–Sham levels are given where they lie at the guest, shifted for its images, which can put them outside the gap.", "cells": "The film is modelled by 6 periodic cells, with no surface, which were chosen from 12 for a low energy, a wide gap and few dangling bonds. First the learned potential PET-MAD-S 1.6 quenched them from the melt at a median rate of about 70 K/ps, with springs to keep hot anions from pairing. r²SCAN, in an earlier build of our DFT code, then aged each by keeping whichever of over 100 local disturbances lowered it, and r²SCAN+rVV10 relaxed it to zero stress. This record uses 2 of them.", "check_against_measurements": "This film and charge haven't been checked. In the method's main check, which it missed, singly charged ions' barriers in SiO₂ and As₂Se₃ were about a quarter too low. Six looser comparisons were from 56% too low to 31% too high, and four disputed or doubtful measurements were missed by factors of 2 to 9.", "known_errors": "Cells' barriers scatter by a median 21% of their mean. A missed chain leaves a barrier too high, and a missed site too low. Searched twice as hard from another seed, 11 barriers under 2.8 eV moved by a mean of 7% (37% at worst). Higher ones are usually too high: 11 moved by a mean of 12% (39% at worst), mostly downwards. The RPA, at r²SCAN's structures, differed from 113 full shells' barriers by a mean of 4%, and VASP's r²SCAN from 14 barriers by 1%. In cells four times as large, 9 barriers at charge +1 moved by a mean of 1.4%, and 3 other saddles weren't found again. Real films have rarer and deeper traps, and other defects, than a few small cells do.", "film_alone": {"atoms_in_a_cell": {"Hf": 20, "N": 20, "O": 50, "Si": 20}, "density_g_per_cm3": 6.31, "r²SCAN_permittivity_at_Γ_as_a_median_of_three_cells": {"static": 11.9, "optical": 3.76}, "gap_at_Γ_eV": {"r²SCAN": 3.48, "r²SCAN+rVV10": 3.44, "PBEsol": 3.03, "HSE06": 4.38, "DD-PBE0": 5.3}}, "definitions": "A cell's barrier is the highest top on the lowest chain of hops found that takes the guest from its lowest site to a site at least 10 Å away, and counts from the lowest site. The search, in r²SCAN, pulled the guest from the low sites in many directions, ran elastic bands between some of them, converged the saddles that mattered, and relaxed to both sides of each. The other methods were run only at the first site and r²SCAN's one or two highest tops, so they can miss their own highest. It's that atom's own barrier, with no field and no other defect. The charge is the whole cell's, and the barrier has no correction for its images. The film's strain energy is that of its atoms as they stand, with the guest taken away, over the untouched film. Its lasting change compares the last site with the first, each emptied and relaxed. Two of the film's atoms count as bonded up to 0.33 Å over their covalent radii's sum, unless both are Si, Ge, B or P and they share two or more N, O or C neighbours. A bond is listed as broken or made only if their distance also changes by over 0.5 Å, and a metal's contacts with metals, Si or Ge aren't listed.", "this_charge's_mean_energy_over_the_stablest_at_mid-gap_eV": {"r²SCAN": 0.0, "HSE06": 0.0}, "mean_barrier_eV": {"PBEsol": 3.73, "HSE06": 3.98, "DD-PBE0": 4.01}, "methods_spread_percent_of_r²SCAN's": 8, "methods_agree_on_the_cells'_order": true, "rates": {"about": "log₁₀ of the rate a second of such a move, from each method's mean barrier, with an assumed prefactor of 10¹³ a second, no field, and the film and the charge unchanged. An error of 0.2 eV is 1.5 powers of ten at 400 °C.", "100 °C": {"r²SCAN": -41.7, "r²SCAN+rVV10": -41.7, "PBEsol": -37.4, "HSE06": -40.8, "DD-PBE0": -41.2, "r²SCAN's_slowest_and_fastest_cells": [-43.1, -40.4]}, "400 °C": {"r²SCAN": -17.3, "r²SCAN+rVV10": -17.3, "PBEsol": -14.9, "HSE06": -16.8, "DD-PBE0": -17.0, "r²SCAN's_slowest_and_fastest_cells": [-18.1, -16.6]}}, "by_cell": {"cell 1": {"search": "5 paths that a learned potential proposed, 198 pulls and 10 bands met 145 sites and 26 converged saddles, in 9,080 force calls, of which the last 4,844 gained little or nothing.", "barrier_eV": {"r²SCAN+rVV10": 4.17, "PBEsol": 3.92, "HSE06": 4.09, "DD-PBE0": 4.09, "RPA on r²SCAN's orbitals, at Γ only, with a screening cutoff of 400 eV": 4.1}, "r²SCAN": {"lowest_site": {"film's_bonds_changed": {"broken": {"Hf–O": 3, "Hf–N": 1}, "made": {"Hf–O": 4}}, "neighbours_Å": "O 1.80, O 1.82, N 1.87, N 1.95", "guest's_Bader_charge_e": 2.55, "cell's_moment_μB": 0, "film's_strain_energy_eV": 5.42, "atoms_within_3.6_Å_of_the_guest_xyz": "O 1.10 -1.23 0.73; O -1.44 -0.16 1.11; N 0.79 1.69 -0.09; N -0.93 -0.14 -1.71; Si -0.05 2.86 0.78; Si -1.25 -1.85 -1.98; O 1.63 0.78 2.39; O 0.13 -2.69 -1.48; O -1.05 2.22 1.93; Hf -3.10 -0.12 -0.40; Si -2.07 0.92 2.21; Hf 2.73 1.42 0.75; Si -0.64 1.22 -2.85; O -2.70 1.74 -0.95; O 2.31 -1.19 -2.15; Hf 1.32 -3.09 0.26; N -2.52 -2.18 -0.91; O 1.05 0.98 -3.18; O 3.10 1.12 -1.25"}, "highest_top": {"distance_from_the_lowest_site_Å": 7.3, "film's_bonds_changed_since_then": {"broken": {"Hf–O": 6, "Hf–N": 1}, "made": {"Hf–O": 5, "Hf–N": 2}}, "neighbours_Å": "O 1.74, O 1.81, O 1.93, O 1.94, N 2.36", "guest's_Bader_charge_e": 2.58, "cell's_moment_μB": 0, "film's_strain_energy_eV": 5.54, "atoms_within_3.6_Å_of_the_guest_xyz": "O -0.66 -0.95 1.30; O -0.90 1.14 -1.09; O 1.73 0.83 -0.21; O 1.08 -1.29 -0.96; N -0.97 1.60 1.44; Si 2.41 -0.76 0.03; Si -1.84 0.17 1.86; Si -0.90 2.51 0.04; N 1.95 -1.05 1.57; Si 1.62 2.23 -1.08; O 0.62 3.15 -0.16; N -3.14 -0.05 0.76; Si -2.21 0.79 -2.23; Si 1.33 -1.39 -2.68; Hf 0.57 -2.68 1.85; O -2.62 -0.73 -2.09; N -0.17 -1.03 -3.30; O -2.20 -2.69 0.29; O 0.96 2.27 -2.57"}, "hops": [{"top_eV": 2.16, "top_is": "the highest point of a pull or a band, as no saddle converged", "neighbours_at_the_top_Å": "O 1.75, O 1.77, N 1.81, N 1.85", "next_site_eV": 1.41, "neighbours_there_Å": "O 1.72, N 1.81, N 1.85, O 1.86", "guest_moves_Å": 2.2, "film's_largest_move_Å": 1.4, "lesser_sites_passed": 1}, {"top_eV": 2.71, "neighbours_at_the_top_Å": "O 1.71, O 1.71, O 1.86, N 2.12, O 2.25", "next_site_eV": 1.5, "neighbours_there_Å": "O 1.82, O 1.85, O 1.86, O 2.02, N 2.13", "guest_moves_Å": 2.9, "film's_largest_move_Å": 0.9, "lesser_sites_passed": 1}, {"neighbours_at_the_top_Å": "O 1.74, O 1.81, O 1.93, O 1.94, N 2.36", "next_site_eV": 2.41, "neighbours_there_Å": "O 1.79, O 1.83, O 1.92, O 2.00, N 2.01", "guest_moves_Å": 4.6, "film's_largest_move_Å": 1.4, "lesser_sites_passed": 4}, {"top_eV": 3.32, "neighbours_at_the_top_Å": "O 1.77, O 1.83, O 1.90, N 2.00, O 2.02", "next_site_eV": 1.92, "neighbours_there_Å": "O 1.74, O 1.88, N 1.89, O 1.96, O 1.97", "guest_moves_Å": 1.4, "film's_largest_move_Å": 2.2, "lesser_sites_passed": 1}, {"top_eV": 2.94, "neighbours_at_the_top_Å": "O 1.74, O 1.87, N 1.87, O 1.93, O 2.03", "next_site_eV": 2.25, "neighbours_there_Å": "O 1.85, O 1.88, O 1.91, N 1.95, O 2.02", "guest_moves_Å": 0.3, "film's_largest_move_Å": 2.1, "lesser_sites_passed": 1}, {"top_eV": 3.9, "neighbours_at_the_top_Å": "O 1.79, N 1.80, O 1.86, O 2.06, O 2.36", "next_site_eV": 1.15, "neighbours_there_Å": "O 1.82, O 1.86, O 1.92, N 1.92, O 2.12", "guest_moves_Å": 3.1, "film's_largest_move_Å": 0.6}], "film's_bonds_changed_at_the_end": {"broken": {"Hf–N": 3, "Hf–O": 11}, "made": {"Hf–N": 3, "Hf–O": 8}}, "lasting_change_in_the_film_eV": -0.2}}, "cell 2": {"search": "21 paths that a learned potential proposed, 563 pulls (8 of them drawing together atoms of the film that had lost a bond) and 26 bands met 268 sites and 86 converged saddles, in 26,083 force calls, of which the last 7,266 gained little or nothing. It had gone on from a lower site that was found after it first ended.", "barrier_eV": {"r²SCAN": 3.95, "r²SCAN+rVV10": 3.94, "PBEsol": 3.54, "HSE06": 3.88, "DD-PBE0": 3.92}, "r²SCAN": {"lowest_site": {"film's_bonds_changed": {"broken": {"Hf–O": 3, "Si–O": 1}, "made": {"Hf–O": 4, "Hf–N": 1, "Si–O": 1}}, "neighbours_Å": "O 1.72, O 1.72, O 1.73, O 1.79", "guest's_Bader_charge_e": 2.57, "cell's_moment_μB": 0, "film's_strain_energy_eV": 4.64, "atoms_within_3.6_Å_of_the_guest_xyz": "O -1.66 -0.43 -0.09; O 0.02 1.10 1.32; O 0.56 0.85 -1.40; O 1.25 -1.28 0.06; Si 1.23 -2.25 1.41; O -1.13 2.68 -0.40; Hf 2.37 -0.55 -1.76; Hf -2.56 1.62 0.56; N 0.53 -1.39 2.73; Hf -0.30 0.51 3.11; Hf 1.65 2.68 -0.88; Hf -2.36 -2.22 -0.62; Hf -1.07 1.91 -2.54; O -2.40 0.40 2.33; O 1.05 -1.25 -3.11; O -0.67 -3.15 -1.43; O -2.86 1.24 -1.70"}, "highest_top": {"distance_from_the_lowest_site_Å": 5.1, "film's_bonds_changed_since_then": {"broken": {"Hf–O": 7, "Hf–N": 1, "Si–N": 1, "Si–O": 1}, "made": {"Hf–O": 6, "Si–O": 2}}, "neighbours_Å": "N 1.79, N 1.84", "guest's_Bader_charge_e": 2.4, "cell's_moment_μB": 0, "lowest_empty_level": {"over_the_film's_valence_edge_eV": 1.32, "share_on_the_guest": 0.54}, "film's_strain_energy_eV": 5.24, "atoms_within_3.6_Å_of_the_guest_xyz": "N 1.70 -0.35 0.42; N -1.50 -0.11 1.06; O -0.93 -2.26 -0.55; Si -0.53 -0.42 2.47; N 1.14 2.46 0.21; O 0.43 0.89 2.56; Si 1.68 -1.95 1.17; N 0.35 -1.83 2.23; Si 3.04 0.00 -0.54; O -1.74 2.59 0.16; Si 1.18 2.18 1.93; Hf -2.83 -1.82 0.28; N 1.62 -3.01 -0.24; N 2.87 -1.00 -1.91"}, "hops": [{"top_eV": 2.67, "neighbours_at_the_top_Å": "N 1.86, O 1.88, O 1.91, N 1.95", "next_site_eV": 1.44, "neighbours_there_Å": "O 1.73, O 1.86, N 1.86, N 1.87", "guest_moves_Å": 3.4, "film's_largest_move_Å": 2.3, "lesser_sites_passed": 6}, {"top_eV": 3.95, "neighbours_at_the_top_Å": "N 1.79, N 1.84", "next_site_eV": 2.14, "neighbours_there_Å": "O 1.88, N 1.93, O 1.98, N 2.04, N 2.06", "guest_moves_Å": 3.2, "film's_largest_move_Å": 1.6, "lesser_sites_passed": 3}, {"top_eV": 3.07, "neighbours_at_the_top_Å": "O 1.77, N 1.95, O 1.98, N 2.01, N 2.36", "next_site_eV": 2.27, "neighbours_there_Å": "O 1.76, O 1.79, O 1.85, O 1.96, N 2.24, N 2.37, Hf 2.79", "guest_moves_Å": 2.3, "film's_largest_move_Å": 1.2, "lesser_sites_passed": 2}, {"top_eV": 3.82, "neighbours_at_the_top_Å": "O 1.67, O 1.74, O 1.79, O 2.16, O 2.28", "next_site_eV": 1.13, "neighbours_there_Å": "O 1.77, O 1.78, O 1.80, O 1.82", "guest_moves_Å": 3.2, "film's_largest_move_Å": 1.1, "lesser_sites_passed": 3}, {"top_eV": 3.39, "neighbours_at_the_top_Å": "O 1.78, O 1.79, O 1.85, O 1.87, O 1.94", "next_site_eV": 0.86, "neighbours_there_Å": "O 1.73, O 1.74, O 1.75, O 1.77", "guest_moves_Å": 2.3, "film's_largest_move_Å": 1.5, "lesser_sites_passed": 2}, {"top_eV": 3.89, "neighbours_at_the_top_Å": "O 1.72, O 1.73, O 1.88, O 1.98, O 2.21", "next_site_eV": 3.39, "neighbours_there_Å": "O 1.71, O 1.74, O 1.76, O 1.76", "guest_moves_Å": 2.3, "film's_largest_move_Å": 2.3, "lesser_sites_passed": 3}], "film's_bonds_changed_at_the_end": {"broken": {"Hf–O": 5, "Hf–N": 1, "Si–O": 1}, "made": {"Hf–O": 3, "Si–O": 1}}, "lasting_change_in_the_film_eV": 0.09}}}, "run_times": ["further relaxations at one charge, in r²SCAN at the searches' cutoff, in our DFT code, 2 runs (111 atoms): 93 to 108 s each on one H100.", "a stretch of the search for hops, in r²SCAN at the searches' cutoff, in our DFT code, 6 runs (111 atoms): 431 to 1,243 s each on one H100.", "searches for saddles and their ends with a learned potential, and not DFT, 6 runs (111 atoms): 429 to 658 s each on one shared H100.", "saddles from proposed paths, in r²SCAN at the searches' cutoff, in our DFT code, 3 runs (111 atoms): 170 to 204 s each on one H100.", "bands that could complete a lower chain, in r²SCAN at the searches' cutoff, in our DFT code, 3 runs (111 atoms): 39 to 51 s each on one H100.", "single points in r²SCAN, with the search for lower states, in our DFT code, 9 runs (110 to 111 atoms): 195 to 645 s each on 8 vCPUs (AMD EPYC 9755).", "single points in r²SCAN, then r²SCAN+rVV10, then PBEsol, with the search for lower states, in our DFT code, 5 runs (111 atoms): 169 to 227 s each on 8 vCPUs (AMD EPYC 9755).", "single points in HSE06, then DD-PBE0, with the search for lower states, in our DFT code, 5 runs (111 atoms): 17 to 22 s each on one H100.", "relaxations of the film with the guest taken out, in r²SCAN at the searches' cutoff, in our DFT code, 3 runs (110 atoms): 229 to 525 s each on 4 vCPUs (AMD EPYC 9755).", "single point with r²SCAN, then the RPA, in our DFT code, 2 runs (111 atoms): 40 to 41 s each on one H100."]}